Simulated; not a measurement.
{"formula": "Ti9NbAl2", "space_group": "P4/mmm", "property": "a calculation that gave no result", "of": {"calculation": "magnetocrystalline anisotropy", "settings": {"functional": "r2SCAN", "self-consistent": false}}, "method": {"name": "magnetocrystalline anisotropy, for the crystal as relaxed in r²SCAN", "program": "dft"}, "caution": "The crystal's structure or ground state is in some doubt; see the notes after the results.", "structure": {"cell": {"a": 4.054, "c": 12.332}, "sites": [["Ti", "1a", 0, 0, 0], ["Ti", "2e", 0, 0.5, 0.5], ["Ti", "2g", 0, 0, 0.3379], ["Ti", "4i", 0, 0.5, 0.172], ["Nb", "1c", 0.5, 0.5, 0], ["Al", "2h", 0.5, 0.5, 0.3351]], "relaxed_in": "r²SCAN", "starting_structure": "a calculated one from the Alexandria database"}, "ground_state": {"method": "r²SCAN", "program": "dft", "energy_above_hull_meV_per_atom": 63, "magnetic_order": "antiferromagnetic"}, "notes_on_the_results": {"notes": ["The anisotropy is not settled, since the spins' response to spin–orbit coupling could not be solved.", "The remaining notes are on the crystal's structure and ground state.", "DFT often gives a metal weak moments that the real one lacks, so this one's may not be real."]}, "run_times": {"this_calculation": ["r²SCAN single point with force-theorem magnetic anisotropy, stopped by an error (12 atoms, 243 k-points, spin-polarised): 39 s on 16 vCPUs (AMD EPYC)."]}}